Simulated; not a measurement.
{"formula": "Ba2ZnWO6", "space_group": "Fm-3m", "property": "dielectric response", "method": {"name": "r²SCAN perturbation theory, at 0 K", "program": "dft", "known_error": "In our tests against measurements, in r²SCAN, electronic permittivities under 5, in transition metals' compounds, were typically 10% off (4 crystals), and static ones from 20 to 40 were 16% off (20, mostly measured at room temperature)."}, "notes": ["The indices and the reflectance, at normal incidence, hold well below the gap and above the vibrations, and the polarisability is by Clausius and Mossotti's relation.", "Tensors have x along a and y in the plane of a and b, and a Born tensor is that of the atom at its site's listed position, with a row for each direction of the field.", "The listed frequencies are harmonic, at Γ and transverse, with each degenerate set given once. Stability away from Γ wasn't calculated.", "The values leave out spin–orbit coupling.", "The remaining notes are on the crystal's structure and ground state.", "In a wide-gap oxide of Ti, V, Nb, Ta, Mo or W, the gap in r²SCAN is typically 0 to 15% below the measured edge of absorption, by our tests."], "caution": "Some of these results are doubtful; see the notes after them.", "values": {"static_permittivity": 32.0, "electronic_permittivity": 4.57, "ionic_permittivity": 27.4, "refractive_index": 2.14, "principal_refractive_indices": [2.137, 2.137, 2.137], "birefringence": 0.0, "reflectance_below_the_gap": 0.131, "electronic_polarisability_Å3_per_formula_unit": 17.4, "static_permittivity_tensor": [[32.0, 0, 0], [0, 32.0, 0], [0, 0, 32.0]], "electronic_permittivity_tensor": [[4.57, 0, 0], [0, 4.57, 0], [0, 0, 4.57]], "born_charges_e": [{"site": "Ba", "mean": 2.8}, {"site": "Zn", "mean": 3.2}, {"site": "W", "mean": 7.06}, {"site": "O", "mean": -2.65, "tensor": [[-4.14, 0, 0], [0, -1.9, 0], [0, 0, -1.9]]}], "infrared_active_frequencies_cm-1": [132, 149, 299, 572], "permittivity_that_each_adds": [4.26, 16.6, 5.42, 1.19], "other_optical_frequencies_cm-1": [120, 131, 258, 431, 532, 813], "highest_polar_longitudinal_frequency_cm-1": 699}, "measured": ["The measured highest zone-centre phonon that isn't an LO mode is 822 cm⁻¹ (quoted by Andrews et al., Dalton Transactions, 2015).", "A measured frequency includes anharmonicity, which a harmonic one leaves out, and a mode that the measurement doesn't see can lie higher.", "Measured: highest zone-centre phonon 822 cm⁻¹ (powder, Raman).", "Measured: static permittivity 29.1 (ceramic, at 6.8 GHz, sintered at 1330 C)."], "structure": {"cell": {"a": 8.126}, "sites": [["Ba", "8c", 0.25, 0.25, 0.25], ["Zn", "4a", 0, 0, 0], ["W", "4b", 0.5, 0.5, 0.5], ["O", "24e", 0.2627, 0, 0]], "relaxed_in": "r²SCAN", "starting_structure": "a calculated one from the Materials Project"}, "ground_state": {"method": "r²SCAN", "program": "dft", "energy_above_hull_meV_per_atom": 0, "magnetic_order": "none"}, "notes_on_the_results": {"notes": ["The k-mesh may be coarse for the vibrations. It wasn't refined further, since a small error in their forces would change the static permittivity by under 4%.", "Of the 27.4 that the ions add to the mean permittivity, 16.6 comes from the vibration at 149 cm⁻¹ (kinetic energy 75% Zn and 22% O), 5.42 from that at 299 cm⁻¹ (53% O and 41% W) and 4.26 from that at 132 cm⁻¹ (56% Ba, 23% W and 13% O). The polar vibrations' mean frequency, weighted by what each adds and taken over inverse squares, is 161 cm⁻¹.", "The lowest optical vibration's kinetic energy is 100% Ba, and the highest one's 100% O.", "The structure's symmetry forbids piezoelectricity."]}, "run_times": {"this_property": ["r²SCAN DFPT Γ-point phonons, permittivity and Born charges with their ground state (10 atoms, 4×4×4 k-mesh, 4×4×4 k-mesh for the density and further k-points of its own for the field's response): 31 s on 4 vCPUs (AMD EPYC)."]}}